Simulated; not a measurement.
{"formula": "YSc4Rh5", "space_group": "P4/mmm", "property": "orbital make-up of the electronic states", "method": {"name": "r²SCAN, with Löwdin's projections of the states", "program": "our DFT code", "known_error": "In our tests on 61 crystals, our DFT code and VASP agreed within 0.05 eV on a centre and 1 point on a share nine times in ten, but another choice of orbitals often changes a share by 10 to 60% of itself, and typically moves a centre by 0.1 eV, or by 0.3 for an early metal's d and 0.7 for a metal's p."}, "notes": ["Our DFT code projects the states on free atoms' orbitals, made orthogonal by Löwdin's method, and our own script averages over energy, so counts and shares are approximate.", "A shell's centre is the mean energy of the middle 80% of its filled states, over all its element's atoms, and its marks are the means around their 10% and 90% points. Its count includes its share of the bonds, so a formally empty shell has one too.", "Energies are from the Fermi level, and states are counted down to −12 eV, or −17 for Y 4d and Sc 3d. A shell may have gaps between its marks, so its centre is a mean and needn't be a level. Weight in a distant band can pull a mark far out, and the centre too.", "Densities of states are of both spins, and are converged to about 5%, except beside narrow peaks and in dips. Those at the Fermi level are averaged over about 0.1 eV, so beside a steep edge they take in its tail.", "The rest of the states lies in shells that aren't named, such as most elements' outer s, or in no orbital, as between the atoms. Most metals' empty p shells aren't projected on, so their neighbours' counts and shares take in part of that weight.", "The d shells of Y and Sc are wide enough to take in part of the neighbours' states, so their weight in the filled states and at the Fermi level can be too high."], "structure": {"cell": {"a": 3.239, "c": 16.388}, "sites": [["Y", "1a", 0, 0, 0], ["Sc", "2g", 0, 0, 0.2069], ["Sc", "2g", 0, 0, 0.4024], ["Rh", "1d", 0.5, 0.5, 0.5], ["Rh", "2h", 0.5, 0.5, 0.1126], ["Rh", "2h", 0.5, 0.5, 0.3057]], "relaxed_in": "r²SCAN", "starting_structure": "a calculated one from the Alexandria database"}, "values": {"filled_shells": {"Y 4d": {"electrons_per_atom": 2.1, "centre_eV": -2.68, "lower_mark_eV": -4.1, "upper_mark_eV": -0.7}, "Sc 3d": {"electrons_per_atom": 1.8, "centre_eV": -2.69, "lower_mark_eV": -4.1, "upper_mark_eV": -0.8}, "Rh 4d": {"electrons_per_atom": 8.4, "centre_eV": -2.84, "lower_mark_eV": -4.0, "upper_mark_eV": -1.7}}, "states_at_the_fermi_level_per_eV_per_atom": 0.33, "mean_states_per_eV_per_atom_in_ranges_from_the_fermi_level": {"−1.5 to 0 eV": 0.4, "−0.3 to 0 eV": 0.26, "0 to 0.3 eV": 0.41, "0 to 1.5 eV": 0.76}, "shares_at_the_fermi_level_percent": {"Rh 4d": 41, "Sc 3d": 28, "Y 4d": 9, "the rest": 22}, "states_at_the_fermi_level_per_eV_per_atom_of_its_element": {"Y 4d": 0.3, "Sc 3d": 0.23, "Rh 4d": 0.27}}, "ground_state": {"method": "r²SCAN", "program": "our DFT code", "energy_above_hull_meV_per_atom": 17, "magnetic_order": "none"}, "notes_on_the_results": {"notes": ["Within 1.5 eV of the Fermi level the density of states, per eV and atom and averaged over about 0.1 eV, is highest (1.17) at +1.35 eV. Within 1.5 eV of the Fermi level it is lowest (0.25) at −0.20 eV."]}, "run_times": {"this_property": ["Our DFT code, r²SCAN single point with density of states (10 atoms, 363 k-points, 1,600-point k-mesh for the density of states): 19 s on 16 vCPUs (AMD EPYC)."]}}